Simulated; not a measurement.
{"material": "amorphous Al₆₂Hf₃₈ oxide", "family": "amorphous high-κ oxides", "design": {"base": "Hf", "second": "Al", "second_percent": 62, "third": null, "third_percent": 0, "fourth": null, "fourth_percent": 0, "nitrogen": 0}, "nominal_atomic_percent": {"Al": 23.05, "Hf": 14.13, "O": 62.83}, "method": "One cell of this glass, which learned potentials quenched from the melt and DFT then relaxed. One cell's values scatter about the glass's. Springs kept the hot anions from pairing. So fast a quench leaves more disorder than a real glass has, and the composition may really crystallise or unmix. VASP then calculated the cells in r²SCAN+rVV10 at one k-point, without spin. A cell counts as relaxed if no force is over 0.15 eV/Å. A learned potential proposes how the ions follow a strain or a field, and directions in which it slides are pinned. That can leave one cell's modulus a fifth too high. The moduli are Voigt's averages, an upper bound. Neighbours are counted within 1.32 times the cation's usual distance to its three nearest anions, and their means are over the cations. The mean bond length averages each kind of bond's median. The formation energy is from the elements' crystals and molecules, whose runs had their own cutoff and k-meshes, with no correction. The electrons' responses are plain r²SCAN's. The spectrum is of independent electrons on a finer mesh, with the empty bands raised by HSE06's shift. Tauc's line is fitted where α is 30,000 to 200,000 per cm, and no gap is given where it ends well below the cells' lowest transitions. The index is at 633 nm, from ε∞ in a finite field, with that spectrum's dispersion.", "check_against_measurements": {"summary": "Against measurements on dense films and bulk glasses of oxides and oxynitrides, this method's mean error, and its root-mean-square error in a change, were: density 1% low and 5% (45 cases); Young's modulus 18% low and 21% (29 cases); index 1% high and 3% (34 cases); dielectric constant κ 3% low and 37% (76 cases); Tauc gap 13% low and 23% (31 cases, and 1 with no value). Over amorphous materials of all sorts, they were 1% high and 2% for 50 bond lengths, and 1% high and 13% for 53 coordination numbers. No formation energy or thermal conductivity was compared.", "properties": {"density": {"bar": "met", "least_change_taken_as_resolved": "12%"}, "Young's modulus": {"bar": "missed, with an error in a change of 21% (23% among films), against a bar of 11% and 64% for predicting no change", "least_change_taken_as_resolved": "26%"}, "refractive index": {"bar": "missed, with an error in a change of 4.1% among films, against a bar of 3.5% and 19% for predicting no change", "least_change_taken_as_resolved": "7%"}, "dielectric constant κ": {"bar": "missed, with an error in a change of 37% (45% among films), against a bar of 15% and 90% for predicting no change", "least_change_taken_as_resolved": "57%"}, "Tauc gap": {"bar": "missed, with an error in a change of 23%, against a bar of 9% and 39% for predicting no change", "least_change_taken_as_resolved": "26%"}, "mean bond length": {"bar": "missed, with an error in a change of 2.7% among films, against a bar of 2% and 22% for predicting no change", "least_change_taken_as_resolved": "4%"}, "mean coordination number": {"bar": "missed, with an error in a change of 13% (15% among films), against a bar of 10% and 69% for predicting no change", "least_change_taken_as_resolved": "17%"}}}, "atoms_in_the_cell": {"Al": 24, "Hf": 14, "O": 64}, "density_g_per_cm3": 5.906, "youngs_modulus_gpa": 154.445, "mean_coordination": 5.263, "mean_bond_length_angstrom": 1.941, "formation_energy_ev_per_atom": -3.413, "static_dielectric_constant": 11.869, "refractive_index": 1.845, "tauc_gap_ev": 5.884, "bulk_modulus_gpa": 130.83, "shear_modulus_gpa": 59.254, "electronic_dielectric_constant": 3.332, "hse06_gap_between_levels_at_gamma_ev": 5.794, "failures": [], "structure_from_the_learned_potential": {"cubic_cell_side_angstrom": 10.554, "positions_angstrom": {"Al": [[10.286, 3.466, 2.023], [5.147, 9.276, 3.045], [7.173, 10.352, 5.244], [0.773, 7.097, 9.36], [4.533, 6.655, 1.438], [10.268, 5.391, 3.979], [7.55, 4.888, 2.942], [1.977, 9.923, 6.7], [9.17, 8.93, 0.049], [7.992, 6.212, 5.889], [4.317, 0.219, 5.094], [2.737, 1.901, 2.288], [6.557, 4.929, 8.318], [2.939, 2.4, 5.536], [3.344, 1.666, 9.332], [0.612, 6.594, 1.381], [5.834, 2.178, 8.489], [4.029, 7.316, 4.632], [4.965, 10.175, 7.877], [5.519, 0.265, 0.136], [7.335, 7.981, 8.618], [8.013, 0.441, 8.088], [7.341, 6.513, 0.265], [0.196, 0.604, 9.07]], "Hf": [[2.868, 9.18, 0.516], [3.969, 5.034, 6.836], [0.962, 8.401, 3.886], [1.096, 3.751, 9.964], [0.752, 5.255, 6.853], [0.142, 0.361, 1.838], [2.649, 4.824, 3.53], [6.188, 2.011, 2.871], [8.137, 2.488, 0.233], [4.837, 3.917, 0.491], [3.84, 7.552, 8.437], [8.314, 7.974, 3.133], [9.749, 8.693, 6.759], [6.485, 2.997, 5.779]], "O": [[4.149, 5.062, 4.798], [1.648, 8.074, 1.791], [1.217, 2.539, 1.486], [10.512, 7.019, 7.822], [6.519, 3.812, 3.929], [2.644, 0.665, 5.695], [5.802, 5.744, 0.641], [3.906, 9.104, 4.421], [5.662, 10.292, 6.179], [8.026, 6.271, 1.835], [7.549, 6.32, 4.195], [8.726, 9.271, 8.743], [2.485, 3.649, 6.666], [9.344, 1.852, 1.893], [3.961, 7.52, 0.049], [1.169, 8.593, 5.874], [2.407, 6.859, 4.027], [4.959, 7.409, 2.967], [8.426, 10.296, 6.479], [9.729, 3.788, 0.33], [6.954, 3.596, 1.56], [3.431, 9.335, 7.43], [4.957, 5.767, 8.548], [3.158, 3.522, 9.9], [0.823, 4.986, 2.329], [10.249, 6.967, 3.029], [2.017, 8.329, 9.367], [7.246, 4.835, 6.637], [0.201, 4.05, 8.257], [6.819, 3.525, 9.471], [9.446, 8.547, 4.705], [7.905, 7.643, 6.888], [0.703, 10.317, 3.586], [7.213, 1.901, 7.31], [4.894, 9.59, 1.31], [1.295, 5.733, 10.406], [2.336, 0.318, 1.62], [3.622, 5.162, 1.742], [4.307, 1.359, 7.858], [9.695, 5.852, 5.64], [3.845, 10.47, 9.8], [9.198, 9.371, 1.845], [2.404, 6.072, 7.744], [9.188, 4.192, 3.267], [6.424, 0.347, 9.033], [4.997, 2.011, 10.179], [1.087, 4.737, 4.874], [0.471, 10.284, 7.582], [4.921, 0.504, 3.419], [10.117, 7.418, 0.102], [7.468, 8.247, 0.014], [2.46, 2.73, 3.841], [4.349, 2.642, 2.004], [7.548, 6.2, 9.098], [4.696, 2.177, 5.286], [4.363, 7.026, 6.344], [0.098, 10.122, 10.493], [5.649, 8.547, 8.432], [6.855, 1.033, 1.15], [6.856, 9.247, 3.818], [1.542, 1.693, 9.29], [7.243, 1.427, 4.537], [9.105, 1.364, 9.226], [5.337, 3.633, 7.449]]}}, "structure_relaxed_by_dft": {"cubic_cell_side_angstrom": 10.545, "positions_angstrom": {"Al": [[10.269, 3.457, 2.028], [5.143, 9.265, 3.048], [7.165, 10.345, 5.24], [0.779, 7.081, 9.346], [4.538, 6.65, 1.429], [10.26, 5.387, 3.98], [7.538, 4.888, 2.94], [1.973, 9.914, 6.694], [9.174, 8.92, 0.05], [7.974, 6.21, 5.882], [4.308, 0.219, 5.09], [2.737, 1.895, 2.295], [6.544, 4.926, 8.311], [2.924, 2.399, 5.534], [3.338, 1.669, 9.329], [0.615, 6.586, 1.383], [5.825, 2.175, 8.478], [4.033, 7.293, 4.632], [4.956, 10.169, 7.875], [5.519, 0.254, 0.135], [7.333, 7.981, 8.606], [8.01, 0.449, 8.074], [7.345, 6.507, 0.261], [0.195, 0.601, 9.063]], "Hf": [[2.858, 9.175, 0.508], [3.96, 5.034, 6.834], [0.963, 8.397, 3.883], [1.09, 3.744, 9.963], [0.746, 5.244, 6.844], [0.145, 0.37, 1.84], [2.653, 4.827, 3.521], [6.187, 2.011, 2.867], [8.13, 2.49, 0.229], [4.843, 3.914, 0.482], [3.836, 7.548, 8.431], [8.31, 7.965, 3.122], [9.747, 8.682, 6.75], [6.472, 2.997, 5.773]], "O": [[4.151, 5.068, 4.793], [1.647, 8.071, 1.794], [1.207, 2.523, 1.493], [10.5, 7.01, 7.813], [6.507, 3.807, 3.918], [2.636, 0.664, 5.689], [5.809, 5.738, 0.635], [3.9, 9.089, 4.423], [5.655, 10.29, 6.175], [8.033, 6.26, 1.826], [7.538, 6.315, 4.188], [8.728, 9.263, 8.734], [2.476, 3.65, 6.665], [9.318, 1.852, 1.892], [3.966, 7.52, 0.046], [1.176, 8.578, 5.874], [2.406, 6.848, 4.02], [4.952, 7.401, 2.962], [8.419, 10.289, 6.471], [9.716, 3.787, 0.335], [6.949, 3.595, 1.555], [3.427, 9.331, 7.423], [4.946, 5.76, 8.549], [3.152, 3.518, 9.894], [0.825, 4.975, 2.319], [10.243, 6.954, 3.027], [2.01, 8.327, 9.357], [7.222, 4.834, 6.628], [0.203, 4.037, 8.253], [6.804, 3.527, 9.469], [9.446, 8.528, 4.7], [7.896, 7.643, 6.879], [0.698, 10.318, 3.59], [7.214, 1.91, 7.308], [4.887, 9.581, 1.314], [1.308, 5.726, 10.395], [2.334, 0.317, 1.618], [3.626, 5.158, 1.732], [4.298, 1.362, 7.849], [9.675, 5.844, 5.637], [3.851, 10.456, 9.782], [9.202, 9.356, 1.845], [2.394, 6.076, 7.735], [9.179, 4.189, 3.265], [6.423, 0.35, 9.02], [4.994, 2.008, 10.172], [1.089, 4.738, 4.868], [0.468, 10.278, 7.573], [4.926, 0.498, 3.42], [10.117, 7.408, 0.099], [7.469, 8.243, 0.012], [2.456, 2.736, 3.839], [4.346, 2.636, 2.003], [7.538, 6.197, 9.084], [4.681, 2.176, 5.275], [4.365, 7.018, 6.349], [0.108, 10.112, 10.488], [5.647, 8.545, 8.424], [6.854, 1.03, 1.141], [6.856, 9.237, 3.822], [1.537, 1.693, 9.298], [7.235, 1.429, 4.539], [9.1, 1.36, 9.224], [5.323, 3.626, 7.446]]}}, "run_times": ["melt and quench on the learned potential PET-MAD-S 1.6 (with VASP's single points, to correct its pressure), 2 runs (97 atoms): 5,755 to 5,774 s each on 4 vCPUs (Intel Xeon).", "r²SCAN+rVV10 relaxation in VASP, 6 runs (97 to 102 atoms): 198 to 741 s each on 16 vCPUs (AMD EPYC, Intel Xeon).", "r²SCAN response to a field in VASP, 4 runs (97 to 102 atoms): 584 to 1,551 s each on 16 vCPUs (AMD EPYC, Intel Xeon).", "r²SCAN+rVV10 force constants in VASP, 4 runs (97 to 102 atoms): 416 to 525 s each on 16 vCPUs (AMD EPYC, Intel Xeon).", "r²SCAN+rVV10 elastic constants in VASP, 6 runs (97 to 102 atoms): 603 to 1,373 s each on 16 vCPUs (AMD EPYC, Intel Xeon).", "HSE06 levels in VASP, 4 runs (97 to 102 atoms): 119 to 205 s each on 16 vCPUs (AMD EPYC).", "r²SCAN optical spectrum in VASP, 4 runs (97 to 102 atoms): 352 to 506 s each on 16 vCPUs (AMD EPYC, Intel Xeon).", "melt and quench on the learned potential PET-MAD-S 1.6, 4 runs (97 to 102 atoms): 4,999 to 9,044 s each on 4 vCPUs (AMD EPYC)."]}